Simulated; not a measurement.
{"formula": "SrSc4O6", "space_group": "Cmcm", "property": "orbital make-up of the electronic states", "method": {"name": "r²SCAN, with Löwdin's projections of the states", "program": "our DFT code", "known_error": "In our tests on 61 crystals, our DFT code and VASP agreed within 0.05 eV on a centre and 1 point on a share nine times in ten, but another choice of orbitals often changes a share by 10 to 60% of itself, and typically moves a centre by 0.1 eV, or by 0.3 for an early metal's d and 0.7 for a metal's p."}, "notes": ["Our DFT code projects the states on free atoms' orbitals, made orthogonal by Löwdin's method, and our own script averages over energy, so counts and shares are approximate.", "A shell's centre is the mean energy of the middle 80% of its filled states, over all its element's atoms, and its marks are the means around their 10% and 90% points. Its count includes its share of the bonds, so a formally empty shell has one too.", "What a shell has below the lowest energy that is counted, as in the 2s bands of N, O and F, is left out, so its count can be short.", "Energies are from the Fermi level, and states are counted down to −12 eV. A shell may have gaps between its marks, so its centre is a mean and needn't be a level. Weight in a distant band can pull a mark far out, and the centre too.", "Densities of states are of both spins, and are converged to about 5%, except beside narrow peaks and in dips. Those at the Fermi level are averaged over about 0.1 eV, so beside a steep edge they take in its tail.", "The rest of the states lies in shells that aren't named, such as most elements' outer s, or in no orbital, as between the atoms. Most metals' empty p shells aren't projected on, so their neighbours' counts and shares take in part of that weight.", "The empty d shell of Sr is projected on for the shares, and not for the counts.", "The d shells of Sr and Sc are wide enough to take in part of the neighbours' states, so their weight in the filled states and at the Fermi level can be too high."], "structure": {"cell": {"a": 3.161, "b": 10.436, "c": 16.064}, "sites": [["Sr", "4c", 0, 0.1549, 0.25], ["Sc", "8f", 0, 0.0986, 0.6319], ["Sc", "8f", 0, 0.363, 0.5421], ["O", "4a", 0, 0, 0], ["O", "4c", 0, 0.8331, 0.25], ["O", "8f", 0, 0.2722, 0.0853], ["O", "8f", 0, 0.4655, 0.6531]], "relaxed_in": "r²SCAN", "starting_structure": "a calculated one from the Alexandria database"}, "values": {"filled_shells": {"Sc 3d": {"electrons_per_atom": 1.5, "centre_eV": -5.04, "lower_mark_eV": -7.8, "upper_mark_eV": -0.2}, "O 2p": {"electrons_per_atom": 5.0, "centre_eV": -6.34, "lower_mark_eV": -7.7, "upper_mark_eV": -5.0}}, "states_at_the_fermi_level_per_eV_per_atom": 0.33, "mean_states_per_eV_per_atom_in_ranges_from_the_fermi_level": {"−1.5 to 0 eV": 0.12, "−0.3 to 0 eV": 0.27, "0 to 0.3 eV": 0.37, "0 to 1.5 eV": 0.45}, "shares_at_the_fermi_level_percent": {"Sc 3d": 86, "O 2p": 10, "Sr 4d": 2, "the rest": 2}, "states_at_the_fermi_level_per_eV_per_atom_of_its_element": {"Sr 4d": 0.085, "Sc 3d": 0.77, "O 2p": 0.057}}, "ground_state": {"method": "r²SCAN", "program": "our DFT code", "energy_above_hull_meV_per_atom": 78, "magnetic_order": "none"}, "notes_on_the_results": {"notes": ["Within 1.5 eV of the Fermi level the density of states, per eV and atom and averaged over about 0.1 eV, is highest (0.77) at the upper end of that range. Within 1.5 eV of the Fermi level it is lowest (0.028) at the lower end of that range."]}, "run_times": {"this_property": ["Our DFT code, r²SCAN single point with density of states, 2 runs (22 atoms, 432 k-points, 1,936-point k-mesh for the density of states): 82 to 91 s each on 16 vCPUs (AMD EPYC).", "Of these, the runs added for the analysis of the shells (methods run: r²SCAN) used 24 vCPU-minutes.", "Of these, the runs added for the analysis of the Fermi level (methods run: r²SCAN) used 22 vCPU-minutes.", "A calculation may also rest on runs that weren't added for it."]}}